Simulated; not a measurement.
{"formula": "CuAlI2Br2", "space_group": "C2", "property": "refractive index and optical absorption", "method": {"name": "r²SCAN+rVV10 by independent particles, moved to HSE06's gap, without excitons, local fields, phonons or spin–orbit coupling", "program": "dft", "known_error": "In our tests on 54 crystals with direct gaps over 1.2 eV, it missed the refractive index measured below the gap by 3% on average, while Abbe numbers were about a quarter too high, and absorption near the edge was often only half the measured."}, "notes": ["If p, d or f levels of I form a band edge, spin–orbit coupling mixes them, which can brighten a weak or forbidden transition, though not one that parity forbids, and can shrink the spread between polarisations.", "The onsets share the error of HSE06's gap. In our tests on 80 compounds of Cu or Ag, HSE06 missed the measured gap by 0.35 eV on average, and was usually too narrow.", "The remaining notes are on the crystal's structure and ground state.", "r²SCAN binds monovalent Cu in halides too weakly against divalent Cu and the metal, by 0.3 to 0.5 eV for each Cu atom in our tests against measurement. So it makes the real CuCl, CuBr and CuI unstable, and halides with less Cu too stable.", "r²SCAN+rVV10 puts Cu's and Ag's filled d levels too high, so such a compound's gap is typically 1 to 2 eV too narrow, and can close."], "caution": "Some of these results are doubtful; see the notes after them.", "values": {"refractive_index_at_long_wavelengths": 1.96, "electronic_permittivity": 3.85, "refractive_index_at_589_nm": 2.02, "refractive_index_at_589_nm_by_polarisation": {"at 11° from a": 2.0, "along b": 2.02, "at 33° from c": 2.03}, "birefringence_at_long_wavelengths": 0.024, "birefringence_at_589_nm": 0.029, "abbe_number": 25, "onset_of_direct_absorption_at_1_per_μm_eV": 4.13, "onset_above_band_gap_eV": 0.17, "onset_of_direct_absorption_at_10_per_μm_eV": 4.71, "direct_absorption_at_589_nm_per_μm": 0, "efficiency_of_an_ideal_solar_cell_0.5_μm_thick_by_direct_absorption_percent": 0.0}, "structure": {"cell": {"a": 8.451, "b": 10.885, "c": 5.879, "beta": 134.63}, "sites": [["Cu", "2a", 0, 0, 0], ["Al", "2b", 0, 0.2431, 0.5], ["I", "4c", 0.2438, 0.3752, 1.0025], ["Br", "4c", 0.2278, 0.1256, 0.4949]], "relaxed_in": "r²SCAN+rVV10", "starting_structure": "a calculated one from the Open Quantum Materials Database"}, "ground_state": {"method": "r²SCAN+rVV10", "program": "dft", "energy_above_hull_meV_per_atom": 26, "magnetic_order": "none"}, "notes_on_the_results": {"notes": ["Every transition is moved up by 1.01 eV, which makes the least direct gap 3.96 eV, as in HSE06. That is also its band gap.", "The transition across r²SCAN+rVV10's least direct gap, at Γ, is weak: its Kane energy 2|p|²/m is 0.54 eV, as a mean over polarisations. The first transition at that point whose mean Kane energy is 1 eV or more lies 0.15 eV higher.", "Some polarisation reaches 1 per μm at 4.05 eV, and at 4.16 eV all of them do, a spread of 0.11 eV. The first polarisation lies at 7° from a and the last at 27° from c, 80° apart.", "Up to 11 eV, the mean ε₂, smoothed by 0.1 eV, has peaks of 2.7 at 5.6 eV and 7.4 at 8.7 eV.", "Spin–orbit coupling, which is left out, narrows the least direct gap by 0.13 eV, and may move the onsets by as much."]}, "run_times": {"this_property": ["HSE06 single point with band energies (6 atoms, 60 k-points, bands at 4 k-points): 11 s on 16 vCPUs (AMD EPYC).", "r²SCAN+rVV10 single point with independent-particle optics (6 atoms, 96 k-points, 48-point k-mesh for the optics, 69 bands, k·p interpolation between the k-points): 30 s on 4 vCPUs (AMD EPYC).", "r²SCAN+rVV10 single point with independent-particle optics (6 atoms, 96 k-points, 1 k-point for the optics, 15 empty bands): 26 s on 4 vCPUs (AMD EPYC).", "Together these used 6.7 vCPU-minutes."]}}